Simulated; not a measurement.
{"formula": "CuRhO3", "space_group": "Cmmm", "property": "relaxed structure and formation energy", "method": {"name": "r²SCAN", "program": "dft", "known_error": "On oxides and halides in our tests, it missed measured formation enthalpies by 0.07 eV per atom and volumes by 1% on average. Its competing phases and elements may have used any of our builds. Put on one zero, their energies agreed within 0.13 meV per atom in nine of ten, but about one magnetic run in fifty ended in another state."}, "notes": ["A learned potential took the relaxation's first steps, and DFT finished it. No distortion of lower symmetry was looked for, except any that an order of spins or orbitals brings, so the crystal may be unstable against one.", "The hull is built from a list of measured and predicted phases of these elements, in the same method. Most of those were relaxed by a learned potential and then loosely by DFT, which in a few left the potential's cell as it was.", "In our tests the cohesive energies of 22 transition metals missed by 0.4 eV per atom on average, and a compound carries its elements' errors in proportion.", "The states at the Fermi level are averaged over about 0.1 eV.", "A label such as Cu1 counts that element's sites, in the structure's order.", "The formation energy is relative to fcc Cu, fcc Rh and O₂ molecules.", "Our list of phases has no other structure of this formula, so none was compared.", "r²SCAN binds monovalent Cu in oxides too weakly against divalent Cu and the metal, by about 0.1 eV for each Cu atom in our test against measurement. So it makes Cu₂O unstable against CuO and Cu, though the real one is stable.", "Without a U, r²SCAN can turn an insulating oxide or halide with moments into a metal.", "r²SCAN can give a metal moments that are too large, or that the real one lacks, and can choose the wrong order."], "caution": "Some of these results are doubtful; see the notes after them.", "structure": {"cell": {"a": 7.037, "b": 9.651, "c": 3.055}, "sites": [["Cu", "2a", 0, 0, 0], ["Cu", "2b", 0.5, 0, 0], ["Rh", "4f", 0.25, 0.25, 0.5], ["O", "4j", 0, 0.1405, 0.5], ["O", "8p", 0.1882, 0.3705, 0]], "relaxed_in": "r²SCAN", "before_relaxation": {"source": "a calculated one from the Alexandria database", "space_group": "Cmmm", "cell": {"a": 7.084, "b": 9.803, "c": 3.112}, "sites": [["Cu", "2a", 0, 0, 0], ["Cu", "2b", 0.5, 0, 0], ["Rh", "4f", 0.25, 0.25, 0.5], ["O", "4j", 0, 0.1389, 0.5], ["O", "8p", 0.1914, 0.3707, 0]]}}, "values": {"formation_energy_eV_per_atom": -0.836, "energy_above_hull_meV_per_atom": 46, "cohesive_energy_eV_per_atom": 4.41, "band_gap_eV": 0.0, "states_at_fermi_level_per_eV_per_atom": 0.6, "unenhanced_sommerfeld_coefficient_mJ_per_K2_per_mol_of_atoms": 1.41, "density_g_per_cm3": 6.87, "volume_Å3_per_atom": 10.37, "magnetic_order": "ferromagnetic", "kind_of_order_is_decided_in_this_method": false, "net_moment_μB_per_formula_unit": 0.79, "dimensions_of_bonding": 3, "is_polar": false, "nearest_neighbours_Å": {"Cu–O": 1.82, "Rh–O": 1.97}, "neighbours": {"Cu1": "8 O (4 at 2.04 and 4 at 2.53 Å)", "Cu2": "4 O at 1.82 Å [CuO₄ square, angles 87 to 93°]", "Rh": "6 O (4 at 1.97 and 2 at 2.05 Å) [RhO₆ octahedron, angles 78 to 102°]", "O1": "2 Cu at 2.04 Å and 2 Rh at 2.05 Å", "O2": "2 Cu at 1.82 and 2.53 Å and 2 Rh at 1.97 Å"}, "shortest_distances_of_other_pairs_Å": {"Cu–Cu": 3.05, "Rh–Rh": 3.05, "Cu–Rh": 3.35}, "lowest_mixture_of_other_formulas": [{"formula": "RhO2", "space_group": "P4_2/mnm", "share_of_atoms": 0.6, "formation_energy_eV_per_atom": -0.956, "structure_is_from": "the Materials Project"}, {"formula": "CuO", "space_group": "C2/c", "share_of_atoms": 0.4, "formation_energy_eV_per_atom": -0.771, "structure_is_from": "the Materials Project"}], "energy_above_that_mixture_meV_per_atom": 46}, "notes_on_the_results": {"notes": ["Through its 8 O, Cu1 shares edges with 4 Cu and 8 Rh. Through its 4 O, Cu2 shares edges with 2 Cu, and corners with 8 Rh. Through its 6 O, Rh shares edges with 4 Cu and 2 Rh, and corners with 4 Cu and 2 Rh (Rh–O–Rh 118°).", "The magnetic order is undecided, since the lowest states are too close to rank with confidence."]}, "run_times": {"relaxation_and_ground_state": ["The learned potential PET-MAD, first guess at the structure, which DFT may not use (10 atoms): 15 s on 4 vCPUs (AMD EPYC).", "r²SCAN single point, 7 runs (10 atoms): from 8 s (288 k-points, light settings) to 16 s (288 k-points, spin-polarised, light settings) on 4 vCPUs (AMD EPYC), summing to 91 s.", "r²SCAN single point, 8 runs (spin-polarised): from 10 s to 18 s (both of those: 20 atoms, 144 k-points, light settings) on 16 vCPUs (AMD EPYC), summing to 1.7 min.", "r²SCAN relaxation (10 atoms, 384 k-points, spin-polarised, 5 steps): 15 s on 16 vCPUs (AMD EPYC).", "r²SCAN single point with band energies (10 atoms, 784 k-points, bands at 353 k-points, spin-polarised): 23 s on 16 vCPUs (AMD EPYC).", "Together these used 45 vCPU-minutes."]}}